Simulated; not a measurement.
{"formula": "Cs2ReBr2Cl4", "space_group": "I4/mmm", "property": "orbital make-up of the electronic states", "method": {"name": "r²SCAN+rVV10, with Löwdin's projections of the states", "program": "our DFT code", "known_error": "In our tests on 61 crystals, our DFT code and VASP agreed within 0.05 eV on a centre and 1 point on a share nine times in ten, but another choice of orbitals often changes a share by 10 to 60% of itself, and typically moves a centre by 0.1 eV, or by 0.3 for an early metal's d and 0.7 for a metal's p."}, "notes": ["Our DFT code projects the states on free atoms' orbitals, made orthogonal by Löwdin's method, and our own script averages over energy, so counts and shares are approximate.", "A shell's centre is the mean energy of the middle 80% of its filled states, over all its element's atoms, and its marks are the means around their 10% and 90% points. Its count includes its share of the bonds, so a formally empty shell has one too.", "Energies are from the valence-band top, and states are counted down to −12 eV, or −17 for Cs 5p, Br 4p and Cl 3p. A shell may have gaps between its marks, so its centre is a mean and needn't be a level. Weight in a distant band can pull a mark far out, and the centre too.", "The shares of the highest filled and the lowest empty state are means over any states that are degenerate with them. Those within 0.3 eV can differ, since a flatter band nearby can outweigh that state.", "The rest of the states lies in shells that aren't named, such as most elements' outer s, or in no orbital, as between the atoms. Most metals' empty p shells aren't projected on, so their neighbours' counts and shares take in part of that weight.", "The empty d shell of Cs isn't projected on, so the other atoms' shares take in part of that weight.", "These states are calculated without spin–orbit coupling, which would split Br 4p, Cs 5p and Re 5d.", "The remaining notes are on the crystal's structure and ground state.", "Without a U, the gap in r²SCAN+rVV10 of a compound with moments on an open d shell can be several times too narrow.", "With spin–orbit coupling a gap in r²SCAN+rVV10 is usually too narrow, so it needn't be nearer the real one than the gap without.", "The magnetic orders were compared without spin–orbit coupling, which is strong on Re, and can change which is lowest.", "r²SCAN+rVV10 can choose the wrong magnetic order, or give one to a crystal that really has none."], "values": {"filled_shells": {"Cs 5p": {"electrons_per_atom": 6.0, "centre_eV": -6.96, "lower_mark_eV": -7.1, "upper_mark_eV": -6.5}, "Re 5d": {"electrons_per_atom": 5.0, "centre_eV": -2.83, "lower_mark_eV": -4.5, "upper_mark_eV": -0.1}, "Br 4p": {"electrons_per_atom": 5.4, "centre_eV": -2.02, "lower_mark_eV": -4.1, "upper_mark_eV": -0.9}, "Cl 3p": {"electrons_per_atom": 5.5, "centre_eV": -2.7, "lower_mark_eV": -4.6, "upper_mark_eV": -1.2}}, "shares_within_0.3_eV_of_the_valence_band_top_percent": {"Re 5d": 54, "Cl 3p": 26, "Br 4p": 17, "the rest": 3}, "shares_within_0.3_eV_of_the_conduction_band_bottom_percent": {"Re 5d": 76, "Cl 3p": 13, "Br 4p": 6, "the rest": 4}, "shares_of_the_highest_filled_state_percent": {"Re 5d": 56, "Cl 3p": 43, "the rest": 1}, "shares_of_the_lowest_empty_state_percent": {"Re 5d": 76, "Cl 3p": 16, "the rest": 7}}, "structure": {"cell": {"a": 7.41, "c": 10.063}, "sites": [["Cs", "4d", 0, 0.5, 0.25], ["Re", "2a", 0, 0, 0], ["Br", "4e", 0, 0, 0.2507], ["Cl", "8h", 0.226, 0.226, 0]], "relaxed_in": "r²SCAN+rVV10", "starting_structure": "a calculated one from the Alexandria database"}, "ground_state": {"method": "r²SCAN+rVV10", "program": "our DFT code", "energy_above_hull_meV_per_atom": 2, "magnetic_order": "antiferromagnetic"}, "notes_on_the_results": {"notes": ["The highest energy at which Cs 5p holds most of the states is −6.84 eV, and the next band begins 1.40 eV above that."]}, "run_times": {"this_property": ["Our DFT code, r²SCAN+rVV10 single point with density of states (18 atoms, 48 k-points, 384-point k-mesh for the density of states, spin-polarised): 35 s on 16 vCPUs (Intel Xeon)."]}}